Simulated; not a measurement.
{"formula": "RaBeSiO4", "space_group": "Cm", "property": "electric field gradients and quadrupole couplings", "method": {"name": "r²SCAN", "program": "dft", "known_error": "In our tests on 74 crystals, 83 quadrupole couplings of various elements lay typically 10% from the measured ones, and within 25% four times in five, though small ones can be far off."}, "notes": ["The gradients are for atoms at rest. Vzz is the tensor's principal value of largest size. A coupling is the size of eQVzz/h, for the isotope's tabulated quadrupole moment Q (Stone, IAEA, INDC(NDS)-0833, 2021). A site's number counts its element's sites in the structure's order.", "We haven't compared a gradient at Ra with measurement, so the known error doesn't cover it.", "The values leave out spin–orbit coupling.", "The remaining notes are on the crystal's structure and ground state.", "Nearly all the compounds of Ra from which the hull is built are copies of like elements' compounds, so a missing competing phase is likelier than usual.", "The gap in r²SCAN is typically 20 to 30% too narrow, by our tests."], "caution": "Some of these results are doubtful; see the notes after them.", "structure": {"cell": {"a": 8.992, "b": 5.27, "c": 5.156, "beta": 124.77}, "sites": [["Ra", "2a", 0, 0, 0], ["Be", "2a", 0.2619, 0, 0.7616], ["Si", "2a", 0.5114, 0, 0.5111], ["O", "2a", 0.3502, 0, 0.1369], ["O", "2a", 0.4259, 0, 0.7161], ["O", "4b", 0.1368, 0.2494, 0.5981]], "relaxed_in": "r²SCAN", "starting_structure": "a guess, made by putting other elements into another crystal's structure, with its cell estimated from like compounds, by learned potentials and a fit to DFT's volumes"}, "values": {"sites": {"Ra": {"Vzz_1e21_V_per_m2": 11.1, "asymmetry": 0.4}, "Be": {"Vzz_1e21_V_per_m2": 0.024, "asymmetry": 0.65, "isotope": "9Be", "quadrupole_coupling_size_MHz": 0.031, "highest_NQR_line_MHz": 0.016}, "Si": {"Vzz_1e21_V_per_m2": 0.181, "asymmetry": 0.88}, "O1": {"Vzz_1e21_V_per_m2": 5.8, "asymmetry": 0.11, "Vzz_axis": "towards a neighbouring Si", "isotope": "17O", "quadrupole_coupling_size_MHz": 3.59, "highest_NQR_line_MHz": 1.07}, "O2": {"Vzz_1e21_V_per_m2": 5.73, "asymmetry": 0.06, "Vzz_axis": "towards a neighbouring Si", "isotope": "17O", "quadrupole_coupling_size_MHz": 3.54, "highest_NQR_line_MHz": 1.06}, "O3": {"Vzz_1e21_V_per_m2": 5.84, "asymmetry": 0.04, "Vzz_axis": "along its bonds to Be and Si", "isotope": "17O", "quadrupole_coupling_size_MHz": 3.62, "highest_NQR_line_MHz": 1.08}}}, "ground_state": {"method": "r²SCAN", "program": "dft", "energy_above_hull_meV_per_atom": 0, "magnetic_order": "none"}, "notes_on_the_results": {"notes": ["By Löwdin's projections, O1's p orbital along the axis of Vzz holds 1.61 electrons, and the two across it 1.76 each on average; O2's p orbital along the axis of Vzz holds 1.61 electrons, and the two across it 1.76 each on average; O3's p orbital along the axis of Vzz holds 1.61 electrons, and the two across it 1.76 each on average. These counts move charge from anions to cations, so they compare only between sites with like neighbours, and to about 0.03 electron. In our tests an imbalance of under 0.2 electron followed the gradient poorly.", "Where the asymmetry is near 1, Vzz's sign and axis say little."]}, "run_times": {"this_property": ["r²SCAN single point with electric field gradients (7 atoms, 7×7×7 k-mesh): 27 s on 4 vCPUs (Intel Xeon).", "r²SCAN single point (7 atoms, 7×7×7 k-mesh): 33 s on 4 vCPUs (Intel Xeon).", "Together these used 4.0 vCPU-minutes."]}}